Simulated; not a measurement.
{"title": "Diffusion of K through Os, by vacancies", "series": ["Guests in Os, on the host's site", "K in elemental metals, on the host's site"], "method": "Plane-wave PAW DFT in our DFT code, in a neutral periodic cell of the ideal crystal, of fixed size, at 0 K, with no zero-point energy or spin–orbit coupling. The learned potential PET-OMat-S 1.0 proposed starting structures, and gives none of the values. r²SCAN relaxed them with quicker settings: a 3×3×2 k-mesh, a smearing of 0.2 eV, coarser grids, larger cores for a host's late metals, and plane waves that fade out around 390 eV. r²SCAN's energies are single points at those structures, on a 6×6×5 mesh (interpolated from a coarser one) with that cutoff at 570 eV and a search for lower electronic and magnetic states, and are extrapolated from a smearing of 0.1 eV to none. PBEsol, RPBE and optB86b-vdW gave single points on the coarse mesh, with spin only where r²SCAN has moments and with those structures stretched to each one's own lattice, and take r²SCAN's correction for the mesh.", "search": "The potential found 8 forms and tried 59 paths between them. r²SCAN then made 9 relaxations, screened the saddles that could matter by single points, and made 7 climbing-image elastic bands, from bent starts. No saddle's vibrations were calculated. The search allows one vacancy, within 4.9 Å of the guest, and at most one host atom on a wrong site, so it leaves out clusters of vacancies. This is diffusion through the perfect lattice, while in a real film grain boundaries are often much faster.", "definitions": "The migration barrier is the highest saddle of the lowest path found on which the guest can travel without end, over the defect's lowest form. The pair has to travel as a whole, so the vacancy must also get round the guest, or leave it and come back. A binding energy is positive where the two attract. The activation energies are the highest saddle over the lone guest on its site, with and without the cost of making the vacancy, and hold at low temperature while few guests are paired. But where a vacancy costs less than the binding energy, most guests on these sites are paired in equilibrium, so the one with equilibrium vacancies counts from the pair, and equals the migration barrier. Clusters aren't allowed for. A guest that prefers another sort of site has to pay that difference too. A removed host atom joins the host. A relaxation volume is by how much the defect would swell the crystal at a fixed shape (which the bulk modulus also assumes), and directions are on the conventional cell's three axes.", "known_errors": "Against measurements, the main method's activation energies were 7% off on average (0.23 eV, and at worst 32% too low, for Pt in Pt) for self-diffusion in 9 metals, and 6% off on average (0.22 eV, and at worst 17% too high, for Al in Zr) for 14 solutes in Ni, W, Ti and Zr. Differences between guests in one host were off by 0.28 eV, which is 74% of their mean size, and 10 of the 11 over 0.3 eV had the right sign. That misses our mark for the differences. The barrier wasn't checked apart from the other terms. In tests, a final mesh 1.6 times as dense moved 9 barriers by 0.01 eV on average (0.4% of their size, and 0.03 eV at most), and 21 vacancies' formation energies by 0.03 eV on average (1.4% of their size, and 0.13 eV at most). Cells of twice the size moved 14 barriers by 0.09 eV on average (3.0% of their size, and 0.39 eV at most), and 12 vacancies' formation energies by 0.07 eV on average (2.3% of their size, and 0.29 eV at most). VASP in our DFT code's place moved 7 barriers by 0.01 eV on average (0.3% of their size, and 0.02 eV at most), and 4 vacancies' formation energies by 0.01 eV on average (0.3% of their size, and 0.02 eV at most). The search can miss a lower path or form. Of 53 routes that a test searched again, twice as hard and with other potentials, 4 ended with a saddle or a resting form over 0.1 eV lower, and 2 with one that much higher, by up to 23% of the barrier. Binding energies are less sure in proportion. The denser mesh moved 7 of them by 0.03 eV on average (9% of their size, and 0.06 eV at most), and the larger cells moved 10 by 0.04 eV (10%, and 0.14 eV at most).", "host": {"name": "Os", "structure": "hexagonal close-packed", "space_group": "P6_3/mmc (194)", "r²SCAN lattice constants, Å": [2.738, 2.738, 4.318], "r²SCAN bulk modulus, GPa": 427, "supercell": "96 sites, at least 10.95 Å from their images"}, "values": {"migration barrier, eV": {"r²SCAN": 3.36, "PBEsol": 3.46, "RPBE": 3.11, "optB86b-vdW": 3.23}, "vacancy's formation energy, eV": {"r²SCAN": 3.27, "PBEsol": 3.48, "RPBE": 3.08, "optB86b-vdW": 3.31}, "activation energy with equilibrium vacancies, eV": {"r²SCAN": 4.9, "PBEsol": 5.22, "RPBE": 4.59, "optB86b-vdW": 4.97}, "binding energy of the lowest pair, eV": {"r²SCAN": 1.73, "PBEsol": 1.72, "RPBE": 1.59, "optB86b-vdW": 1.56}, "activation energy at a fixed concentration of vacancies, eV": {"r²SCAN": 1.63, "PBEsol": 1.74, "RPBE": 1.52, "optB86b-vdW": 1.66}, "r²SCAN binding energy of a pair 4.32 Å apart, partly with the quicker settings, eV": -0.12, "the path's highest hop that moves the guest": {"in which": "an atom of Os moves 2.6 Å and the guest moves 1.06 Å", "its top over the lowest pair, eV": {"r²SCAN": 3.36, "PBEsol": 3.46, "RPBE": 3.11, "optB86b-vdW": 3.23}}, "directions": "That barrier is for travel within the (0 0 1) plane or any equivalent. A vacancy that goes further than 4.9 Å from the guest wasn't tried, and might open more directions at that barrier.", "migration barrier in all three dimensions (an upper bound), eV": {"r²SCAN": 3.5, "PBEsol": 3.61, "RPBE": 3.27, "optB86b-vdW": 3.36}, "agreement": "r²SCAN, PBEsol, RPBE and optB86b-vdW put the migration barrier from 3.11 to 3.46 eV, a spread of 10% of r²SCAN's value."}, "rates": {"about": "Each is log₁₀ of a rate in s⁻¹, as ν exp(−E/kT) with that functional's energy. ν is 3.4 THz, the frequency in a sine-shaped well of the limiting hop's r²SCAN height, length and mass. That leaves out the entropy and the number of equivalent hops, which can add two or more decades, and an error of 0.1 eV is 0.75 decades at 400 °C.", "one pair's passages over the highest saddle": {"100 °C": {"r²SCAN": -32.8, "PBEsol": -34.2, "RPBE": -29.5, "optB86b-vdW": -31.0}, "400 °C": {"r²SCAN": -12.6, "PBEsol": -13.4, "RPBE": -10.8, "optB86b-vdW": -11.6}, "800 °C": {"r²SCAN": -3.2, "PBEsol": -3.7, "RPBE": -2.1, "optB86b-vdW": -2.6}}, "one guest atom's, with equilibrium vacancies": {"100 °C": {"r²SCAN": -53.6, "PBEsol": -58.0, "RPBE": -49.5, "optB86b-vdW": -54.6}, "400 °C": {"r²SCAN": -24.1, "PBEsol": -26.5, "RPBE": -21.8, "optB86b-vdW": -24.7}, "800 °C": {"r²SCAN": -10.5, "PBEsol": -12.0, "RPBE": -9.0, "optB86b-vdW": -10.8}}}, "the lowest form, in r²SCAN": {"form": "The guest lies off the sites, 1.33 Å from the nearest. Empty sites: Os (1.3 Å from the guest), Os (1.3 Å from the guest).", "guest's nearest atoms' distances, Å": {"Os": [2.53, 2.53, 2.53, 2.53, 3.08, 3.08, 3.08, 3.08]}, "guest's Bader charge, e": 0.5, "guest's Bader volume, Å³": 12.4, "guest's moment, μB": 0.0, "relaxation volume, Å³": 2.8, "atoms around the guest (x y z from it, Å)": "Os 0.74 -2.12 -1.17; Os 2.21 0.42 -1.17; Os -0.75 2.12 1.17; Os -2.21 -0.42 1.17; Os 2.06 2.01 1.08; Os -0.71 -2.79 1.08; Os 0.71 2.79 -1.08; Os -2.07 -2.01 -1.08; Os -0.70 0.41 3.24; Os 0.70 -0.40 -3.24"}, "the highest saddle, in r²SCAN": {"on a hop in which": "an atom of Os moves 2.6 Å and the guest moves 1.06 Å", "guest's nearest atoms' distances, Å": {"Os": [2.65, 2.65, 2.69, 2.75, 2.78, 2.78, 2.96, 2.96, 2.98, 3.05, 3.11, 3.16]}, "guest's Bader charge, e": 0.51, "guest's Bader volume, Å³": 11.5, "guest's moment, μB": 0.0, "relaxation volume, Å³": 6.6, "atoms around the guest (x y z from it, Å)": "Os 0.28 1.34 2.27; Os 0.28 1.34 -2.27; Os -2.66 -0.41 0.00; Os 1.86 2.03 0.00; Os -1.17 -1.16 -2.24; Os -1.17 -1.16 2.24; Os 1.60 -1.12 2.22; Os 1.60 -1.12 -2.22; Os -1.15 -2.75 0.00; Os 3.03 -0.36 0.00; Os -0.30 3.10 0.00; Os 1.62 -2.71 0.00; Os -2.45 1.22 -2.16; Os -2.45 1.22 2.16"}, "path": {"about": "Energies here are r²SCAN's with the quicker settings, over form A, which is the lowest with the final ones. These hops can be repeated without end, and each round advances the guest by 2.37 Å along [2 1 0] on average.", "forms": {"A": {"energy, eV": 0.0, "form": "The guest lies off the sites, 1.33 Å from the nearest. Empty sites: Os (1.3 Å from the guest), Os (1.3 Å from the guest)."}, "B": {"energy, eV": 0.26, "form": "The guest lies off the sites, 1.09 Å from the nearest. Empty sites: Os (1.1 Å from the guest), Os (1.7 Å from the guest)."}, "C": {"energy, eV": 1.62, "form": "The guest is on a site of Os, 0.03 Å from its centre. Empty site: Os (4.7 Å from the guest)."}, "D": {"energy, eV": 1.58, "form": "The guest is on a site of Os, 0.04 Å from its centre. Empty site: Os (4.7 Å from the guest)."}}, "hops": [{"from": "B", "to": "C", "in which": "an atom of Os moves 2.6 Å and the guest moves 1.06 Å", "top, eV": 3.46}, {"from": "C", "to": "B", "in which": "an atom of Os moves 2.6 Å and the guest moves 1.06 Å", "top, eV": 3.46}, {"from": "B", "to": "D", "in which": "an atom of Os moves 2.6 Å and the guest moves 1.05 Å", "top, eV": 3.32}, {"from": "D", "to": "B", "in which": "an atom of Os moves 2.6 Å and the guest moves 1.05 Å", "top, eV": 3.32}, {"from": "B", "to": "B", "in which": "the guest moves 0.57 Å", "top, eV": 0.26}]}, "run_times": ["r²SCAN relaxation of the perfect supercell, in our DFT code (96 atoms): 90 s on 16 vCPUs (AMD EPYC).", "r²SCAN single points at the full cutoff, on the fine mesh with a search for lower electronic states, and on the coarse mesh, in our DFT code, 2 runs (95 to 96 atoms): 1,422 to 1,762 s each on 16 vCPUs (AMD EPYC).", "single points in PBEsol, RPBE, optB86b-vdW, in our DFT code, 2 runs (95 to 96 atoms): 238 to 382 s each on 8 vCPUs (AMD EPYC).", "relaxations of a reference crystal or molecule in each functional, in our DFT code, 4 runs (2 atoms): 8 to 20 s each on 8 vCPUs (AMD EPYC, Intel Xeon 6975P-C).", "a search for forms and paths with the learned potential PET-OMat-S 1.0, which only proposes structures (95 atoms): 266 s on 8 vCPUs (Intel Xeon).", "a stretch of the search for the lowest path, which is many r²SCAN relaxations and elastic bands, in our DFT code (95 atoms): 166 s on one H100.", "r²SCAN single points at the full cutoff, on the fine mesh with a search for lower electronic states, and on the coarse mesh, in our DFT code, 5 runs (95 to 96 atoms): 38 to 51 s each on one H100.", "single points in PBEsol, RPBE, optB86b-vdW, in our DFT code, 2 runs (95 to 96 atoms): 12 to 32 s each on one H100.", "a search for single sites' forms with the learned potential PET-OMat-S 1.0, which only proposes structures, 2 runs (95 to 96 atoms): 49 to 122 s each on 4 vCPUs (AMD EPYC).", "r²SCAN relaxations of one site, in our DFT code, 2 runs (95 to 96 atoms): 135 to 142 s each on 8 vCPUs (AMD EPYC, AMD EPYC 9755)."]}